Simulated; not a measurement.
{"formula": "SiH", "space_group": "P-3m1", "property": "orbital make-up of the electronic states", "method": {"name": "r²SCAN+rVV10, with Löwdin's projections of the states", "program": "our DFT code", "known_error": "In our tests on 61 crystals, our DFT code and VASP agreed within 0.05 eV on a centre and 1 point on a share nine times in ten, but another choice of orbitals often changes a share by 10 to 60% of itself, and typically moves a centre by 0.1 eV, or by 0.3 for an early metal's d and 0.7 for a metal's p."}, "notes": ["Our DFT code projects the states on free atoms' orbitals, made orthogonal by Löwdin's method, and our own script averages over energy, so counts and shares are approximate.", "A shell's centre is the mean energy of the middle 80% of its filled states, over all its element's atoms, and its marks are the means around their 10% and 90% points. Its count includes its share of the bonds, so a formally empty shell has one too.", "Energies are from the valence-band top, and states are counted down to −12 eV, or −17 for Si 3p. A shell may have gaps between its marks, so its centre is a mean and needn't be a level. Weight in a distant band can pull a mark far out, and the centre too.", "The shares of the highest filled and the lowest empty state are means over any states that are degenerate with them. Those within 0.3 eV can differ, since a flatter band nearby can outweigh that state.", "The remaining notes are on the crystal's structure and ground state.", "The gap in r²SCAN+rVV10 is typically 20 to 30% too narrow, by our tests."], "caution": "Some of these results are doubtful; see the notes after them.", "structure": {"cell": {"a": 3.869, "c": 4.992}, "sites": [["Si", "2d", "1/3", "2/3", 0.0717], ["H", "2d", "1/3", "2/3", 0.3706]], "relaxed_in": "r²SCAN+rVV10", "starting_structure": "a measured one from the Crystallography Open Database"}, "values": {"filled_shells": {"Si 3p": {"electrons_per_atom": 2.7, "centre_eV": -3.12, "lower_mark_eV": -7.4, "upper_mark_eV": -1.1}, "H 1s": {"electrons_per_atom": 1.1, "centre_eV": -4.53, "lower_mark_eV": -8.5, "upper_mark_eV": -2.5}}, "shares_within_0.3_eV_of_the_valence_band_top_percent": {"Si 3p": 97, "the rest": 3}, "shares_within_0.3_eV_of_the_conduction_band_bottom_percent": {"Si 3p": 57, "H 1s": 2, "the rest": 41}, "shares_of_the_highest_filled_state_percent": {"Si 3p": 98, "the rest": 2}, "shares_of_the_lowest_empty_state_percent": {"Si 3p": 55, "H 1s": 2, "the rest": 43}}, "ground_state": {"method": "r²SCAN+rVV10", "program": "our DFT code", "energy_above_hull_meV_per_atom": 49, "magnetic_order": "none"}, "notes_on_the_results": {"notes": ["The rest of the states lies in shells that aren't named, such as most elements' outer s, or in no orbital, as between the atoms. At the conduction-band bottom it is so large that the named shells are a poor description.", "The remaining notes are on the crystal's structure and ground state.", "Its volume ends 6% smaller and its cell's c ends 8% shorter than in the measured structure from which it began. The calculation leaves out thermal and zero-point expansion."]}, "run_times": {"this_property": ["Our DFT code, r²SCAN+rVV10 single point with density of states (4 atoms, 320 k-points, 3,179-point k-mesh for the density of states): 7 s on 4 vCPUs (AMD EPYC)."]}}